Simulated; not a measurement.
{"formula": "MnFe", "space_group": "P-3m1", "property": "orbital make-up of the electronic states", "method": {"name": "r²SCAN, with Löwdin's projections of the states", "program": "our DFT code", "known_error": "In our tests on 61 crystals, our DFT code and VASP agreed within 0.05 eV on a centre and 1 point on a share nine times in ten, but another choice of orbitals often changes a share by 10 to 60% of itself, and typically moves a centre by 0.1 eV, or by 0.3 for an early metal's d and 0.7 for a metal's p."}, "notes": ["Our DFT code projects the states on free atoms' orbitals, made orthogonal by Löwdin's method, and our own script averages over energy, so counts and shares are approximate.", "A shell's centre is the mean energy of the middle 80% of its filled states, over all its element's atoms, and its marks are the means around their 10% and 90% points. Its count includes its share of the bonds, so a formally empty shell has one too.", "Energies are from the Fermi level, and states are counted down to −12 eV. A shell may have gaps between its marks, so its centre is a mean and needn't be a level. Weight in a distant band can pull a mark far out, and the centre too.", "Densities of states are of both spins, and are converged to about 5%, except beside narrow peaks and in dips. Those at the Fermi level are averaged over about 0.1 eV, so beside a steep edge they take in its tail.", "The rest of the states lies in shells that aren't named, such as most elements' outer s, or in no orbital, as between the atoms. Most metals' empty p shells aren't projected on, so their neighbours' counts and shares take in part of that weight.", "The remaining notes are on the crystal's structure and ground state.", "r²SCAN puts the magnetic metals Cr, Fe and Co too low in energy beside many of their compounds, so one that has been made can seem unstable, most of all where that element is among its competing phases.", "r²SCAN can give a metal moments that are too large, or that the real one lacks, and can choose the wrong order.", "r²SCAN's large moments on Mn made several metals' volumes over 5% too large in our tests."], "caution": "The crystal's structure or ground state is in some doubt; see the notes after the results.", "values": {"filled_shells": {"Mn 3d": {"electrons_per_atom": 5.7, "centre_eV": -2.81, "lower_mark_eV": -4.6, "upper_mark_eV": -1.0}, "Fe 3d": {"electrons_per_atom": 6.7, "centre_eV": -2.96, "lower_mark_eV": -4.8, "upper_mark_eV": -1.0}}, "states_at_the_fermi_level_per_eV_per_atom": 0.86, "mean_states_per_eV_per_atom_in_ranges_from_the_fermi_level": {"−1.5 to 0 eV": 0.76, "−0.3 to 0 eV": 0.75, "0 to 0.3 eV": 0.94, "0 to 1.5 eV": 1.12}, "shares_at_the_fermi_level_percent": {"Fe 3d": 53, "Mn 3d": 26, "the rest": 20}, "states_at_the_fermi_level_per_eV_per_atom_of_its_element": {"Mn 3d": 0.45, "Fe 3d": 0.92}}, "structure": {"cell": {"a": 2.689, "c": 8.54}, "sites": [["Mn", "2d", "1/3", "2/3", 0.1275], ["Fe", "2d", "1/3", "2/3", 0.624]], "relaxed_in": "r²SCAN", "starting_structure": "a calculated one from the Alexandria database"}, "ground_state": {"method": "r²SCAN", "program": "our DFT code", "energy_above_hull_meV_per_atom": 181, "magnetic_order": "antiferromagnetic"}, "notes_on_the_results": {"notes": ["Within 1.5 eV of the Fermi level the density of states, per eV and atom and averaged over about 0.1 eV, is highest (1.90) at +0.75 eV. It stays above half of that from +0.18 to +0.93 eV. Within 1.5 eV of the Fermi level it is lowest (0.49) at −0.75 eV.", "The remaining notes are on the crystal's structure and ground state.", "Another structure of this formula, one from the Materials Project in space group P4/mmm, lies 66 meV per atom below the crystal."]}, "run_times": {"this_property": ["Our DFT code, r²SCAN single point with density of states (8 atoms, 675 k-points, 3,136-point k-mesh for the density of states, spin-polarised): 35 s on 16 vCPUs (AMD EPYC)."]}}